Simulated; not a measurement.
{"series": "Si on the C site of 4H-SiC in a stack of SiO₂ on 4H-SiC(11-20), by its depth at interface 2, 4H-SiC(11-20) under SiO₂", "what_changes": "its depth, and with it the local bonds and strain, and the potential of any built-in field, which in a glass is an accident of this small cell", "about": "These values are gathered from the members' own records, and the series may have further members that aren't given here. A pair of members is compared in the methods that have both. The methods disagree on it if two put it in opposite orders, each by more than any stated margin, and it's otherwise too close to tell if one is within that margin. Signs are counted likewise. A percentage is null where the mean size is within the margin. Agreement between methods doesn't show that they're right.", "quantities": [{"quantity": "the level +2/+1, in eV over the valence edge of 4H-SiC", "methods_and_checks": ["Plane-wave PAW DFT, with waves that fade out about a cutoff of 510 eV and end at 561, the one k-point (¼, ¼, ¼) and 0.01 eV of Gaussian smearing. The meta-GGA r²SCAN and the screened hybrid HSE06 each relaxed all the atoms, at a fixed lattice. Each cell is a periodic stack of 200 to 350 atoms or so, and a charge's images are corrected for in a model of layered dielectrics. Each charge has the lowest form that a search found near that site with the charge kept at the defect. Where a level lies outside the stack's gap, one of its charges is only metastable, and may lie several eV over a form that gives its carrier to the bands. A layer's band edges are calculated apart, in the same functional on a k-mesh, and lined up by the potential at its inner atoms. They are the bulk material's, and lack a thin layer's confinement, though a monolayer's are those of the lone sheet. A crystal's have r²SCAN's shift from spin–orbit coupling, which nothing else has, and a glass's lie in the tails of its bands. Against 10 measured levels of dangling bonds at Si and SiC under SiO₂, HSE06 was 0.58 eV off on average (28% of the gap). That failed our check, as it did no better between like cases than predicting no change. On Si its +1/0 levels were on average 0.31 eV too low (28%), and its 0/−1 levels 0.13 eV too high (12%). On SiC those of a C adatom over a second-layer C, which may not be the measured centre, were 2.01 eV too high (62%). On the hollow site, which was tried afterwards, its +1/0 level was 0.43 eV too low (13%), and its 0/−1 level 0.92 eV too high (28%). Against 46 measured levels of main-group defects in bulk crystals, placed in the middle of such stacks' channels, HSE06 gave a value for 43, and was 0.13 eV off on average (7% of the gap). That missed our marks, but beat predicting no change between like cases. Against 24 measured levels of transition metals placed likewise, HSE06 was 0.18 eV off on average (13% of the gap). That passed our check. Against 9 measured levels in insulators, which are less surely assigned, HSE06 gave a value for 7, and was 0.54 eV off on average (8% of the insulator's calculated gap), mostly too low. That missed our marks, but beat predicting no change between like cases. Against 36 measured valence offsets at insulators, HSE06 was 0.73 eV off on average (36% of their size), mostly too low. That missed our marks, but beat predicting no change between like cases. HSE06's isotropic hyperfine couplings were a median of 22% from 9 measured ones. That missed our marks, but beat predicting no change between like cases."], "members": [{"member": "0.3 Å into the 4H-SiC from interface 2, 4H-SiC(11-20) under SiO₂ (at C6, which was bonded to three Si and one O)", "note": "In HSE06 these atoms have left their sites in the clean stack, by up to 2.3 Å: in charge +2, Si248 and O247; in charge −1, Si248 and O199; in charge −2, O199. The energies and levels of such a charge include that rearrangement.", "HSE06": 1.16, "HISS": 1.59, "TASK": 0.54, "r²SCAN": 0.66}, {"member": "2.0 Å into the 4H-SiC from interface 2, 4H-SiC(11-20) under SiO₂ (at C32, which was bonded to four Si)", "note": "In HSE06 these two charges are never the lowest together. In HSE06 these atoms have left their sites in the clean stack, by up to 2.5 Å: in charge +2, Si248 and O214. The energies and levels of such a charge include that rearrangement. A cell of twice the area moves HSE06's energy of charge +2 by +0.29 eV, so the values aren't converged to better than that.", "HSE06": 1.3, "HISS": 1.67, "TASK": 0.71, "r²SCAN": 1.01}, {"member": "3.7 Å into the 4H-SiC from interface 2, 4H-SiC(11-20) under SiO₂ (at C38, which was bonded to four Si)", "note": "In HSE06 these two charges are never the lowest together. In HSE06 these atoms have left their sites in the clean stack, by up to 1.7 Å: in charge +4, +3, +2 and +1, Si248. The energies and levels of such a charge include that rearrangement.", "HSE06": 1.91, "HISS": 2.31, "TASK": 1.63, "r²SCAN": 1.41}, {"member": "6.8 Å into the 4H-SiC from interface 2, 4H-SiC(11-20) under SiO₂ (at C70, which was bonded to four Si)", "HSE06": -0.18, "HISS": -0.07, "TASK": -0.31}], "agreement": {"margin": 0.05, "HISS against HSE06": {"on_each_member's_sign": {"agree": 4, "disagree": 0}, "on_each_pair's_order": {"agree": 6, "disagree": 0}, "mean_difference": 0.328, "mean_absolute_difference_as_percent_of_the_mean_size": 28.8, "mean_absolute_difference_in_changes_between_members_as_percent_of_their_mean_size": 15.4}, "TASK against HSE06": {"on_each_member's_sign": {"agree": 4, "disagree": 0}, "on_each_pair's_order": {"agree": 6, "disagree": 0}, "mean_difference": -0.405, "mean_absolute_difference_as_percent_of_the_mean_size": 35.6, "mean_absolute_difference_in_changes_between_members_as_percent_of_their_mean_size": 27.8}, "r²SCAN against HSE06": {"on_each_member's_sign": {"agree": 3, "disagree": 0}, "on_each_pair's_order": {"agree": 3, "disagree": 0}, "mean_difference": -0.43, "mean_absolute_difference_as_percent_of_the_mean_size": 29.5, "mean_absolute_difference_in_changes_between_members_as_percent_of_their_mean_size": 28.0}}}, {"quantity": "the level +1/0, in eV over the valence edge of 4H-SiC", "methods_and_checks": ["Plane-wave PAW DFT, with waves that fade out about a cutoff of 510 eV and end at 561, the one k-point (¼, ¼, ¼) and 0.01 eV of Gaussian smearing. The meta-GGA r²SCAN and the screened hybrid HSE06 each relaxed all the atoms, at a fixed lattice. Each cell is a periodic stack of 200 to 350 atoms or so, and a charge's images are corrected for in a model of layered dielectrics. Each charge has the lowest form that a search found near that site with the charge kept at the defect. Where a level lies outside the stack's gap, one of its charges is only metastable, and may lie several eV over a form that gives its carrier to the bands. A layer's band edges are calculated apart, in the same functional on a k-mesh, and lined up by the potential at its inner atoms. They are the bulk material's, and lack a thin layer's confinement, though a monolayer's are those of the lone sheet. A crystal's have r²SCAN's shift from spin–orbit coupling, which nothing else has, and a glass's lie in the tails of its bands. Against 10 measured levels of dangling bonds at Si and SiC under SiO₂, HSE06 was 0.58 eV off on average (28% of the gap). That failed our check, as it did no better between like cases than predicting no change. On Si its +1/0 levels were on average 0.31 eV too low (28%), and its 0/−1 levels 0.13 eV too high (12%). On SiC those of a C adatom over a second-layer C, which may not be the measured centre, were 2.01 eV too high (62%). On the hollow site, which was tried afterwards, its +1/0 level was 0.43 eV too low (13%), and its 0/−1 level 0.92 eV too high (28%). Against 46 measured levels of main-group defects in bulk crystals, placed in the middle of such stacks' channels, HSE06 gave a value for 43, and was 0.13 eV off on average (7% of the gap). That missed our marks, but beat predicting no change between like cases. Against 24 measured levels of transition metals placed likewise, HSE06 was 0.18 eV off on average (13% of the gap). That passed our check. Against 9 measured levels in insulators, which are less surely assigned, HSE06 gave a value for 7, and was 0.54 eV off on average (8% of the insulator's calculated gap), mostly too low. That missed our marks, but beat predicting no change between like cases. Against 36 measured valence offsets at insulators, HSE06 was 0.73 eV off on average (36% of their size), mostly too low. That missed our marks, but beat predicting no change between like cases. HSE06's isotropic hyperfine couplings were a median of 22% from 9 measured ones. That missed our marks, but beat predicting no change between like cases."], "members": [{"member": "0.3 Å into the 4H-SiC from interface 2, 4H-SiC(11-20) under SiO₂ (at C6, which was bonded to three Si and one O)", "note": "In HSE06 these atoms have left their sites in the clean stack, by up to 2.3 Å: in charge +2, Si248 and O247; in charge −1, Si248 and O199; in charge −2, O199. The energies and levels of such a charge include that rearrangement.", "HSE06": 1.29, "HISS": 1.59, "TASK": 1.0, "r²SCAN": 0.95}, {"member": "2.0 Å into the 4H-SiC from interface 2, 4H-SiC(11-20) under SiO₂ (at C32, which was bonded to four Si)", "note": "In HSE06 these two charges are never the lowest together. In HSE06 these atoms have left their sites in the clean stack, by up to 2.5 Å: in charge +2, Si248 and O214. The energies and levels of such a charge include that rearrangement. A cell of twice the area moves HSE06's energy of charge +2 by +0.29 eV, so the values aren't converged to better than that.", "HSE06": 0.58, "HISS": 0.85, "TASK": 0.11, "r²SCAN": 0.22}, {"member": "3.7 Å into the 4H-SiC from interface 2, 4H-SiC(11-20) under SiO₂ (at C38, which was bonded to four Si)", "note": "In HSE06 these two charges are never the lowest together. In HSE06 these atoms have left their sites in the clean stack, by up to 1.7 Å: in charge +4, +3, +2 and +1, Si248. The energies and levels of such a charge include that rearrangement.", "HSE06": 0.79, "HISS": 0.91, "TASK": 0.66, "r²SCAN": 0.46}, {"member": "6.8 Å into the 4H-SiC from interface 2, 4H-SiC(11-20) under SiO₂ (at C70, which was bonded to four Si)", "HSE06": 0.26, "HISS": 0.42, "TASK": 0.04, "r²SCAN": 0.03}], "agreement": {"margin": 0.05, "HISS against HSE06": {"on_each_member's_sign": {"agree": 4, "disagree": 0}, "on_each_pair's_order": {"agree": 6, "disagree": 0}, "mean_difference": 0.213, "mean_absolute_difference_as_percent_of_the_mean_size": 29.1, "mean_absolute_difference_in_changes_between_members_as_percent_of_their_mean_size": 19.7}, "TASK against HSE06": {"on_each_member's_sign": {"agree": 3, "disagree": 0, "too_close_to_tell": 1}, "on_each_pair's_order": {"agree": 6, "disagree": 0}, "mean_difference": -0.278, "mean_absolute_difference_as_percent_of_the_mean_size": 38.0, "mean_absolute_difference_in_changes_between_members_as_percent_of_their_mean_size": 33.0}, "r²SCAN against HSE06": {"on_each_member's_sign": {"agree": 3, "disagree": 0, "too_close_to_tell": 1}, "on_each_pair's_order": {"agree": 6, "disagree": 0}, "mean_difference": -0.315, "mean_absolute_difference_as_percent_of_the_mean_size": 43.2, "mean_absolute_difference_in_changes_between_members_as_percent_of_their_mean_size": 12.1}}}, {"quantity": "the level 0/−1, in eV over the valence edge of 4H-SiC", "methods_and_checks": ["Plane-wave PAW DFT, with waves that fade out about a cutoff of 510 eV and end at 561, the one k-point (¼, ¼, ¼) and 0.01 eV of Gaussian smearing. The meta-GGA r²SCAN and the screened hybrid HSE06 each relaxed all the atoms, at a fixed lattice. Each cell is a periodic stack of 200 to 350 atoms or so, and a charge's images are corrected for in a model of layered dielectrics. Each charge has the lowest form that a search found near that site with the charge kept at the defect. Where a level lies outside the stack's gap, one of its charges is only metastable, and may lie several eV over a form that gives its carrier to the bands. A layer's band edges are calculated apart, in the same functional on a k-mesh, and lined up by the potential at its inner atoms. They are the bulk material's, and lack a thin layer's confinement, though a monolayer's are those of the lone sheet. A crystal's have r²SCAN's shift from spin–orbit coupling, which nothing else has, and a glass's lie in the tails of its bands. Against 10 measured levels of dangling bonds at Si and SiC under SiO₂, HSE06 was 0.58 eV off on average (28% of the gap). That failed our check, as it did no better between like cases than predicting no change. On Si its +1/0 levels were on average 0.31 eV too low (28%), and its 0/−1 levels 0.13 eV too high (12%). On SiC those of a C adatom over a second-layer C, which may not be the measured centre, were 2.01 eV too high (62%). On the hollow site, which was tried afterwards, its +1/0 level was 0.43 eV too low (13%), and its 0/−1 level 0.92 eV too high (28%). Against 46 measured levels of main-group defects in bulk crystals, placed in the middle of such stacks' channels, HSE06 gave a value for 43, and was 0.13 eV off on average (7% of the gap). That missed our marks, but beat predicting no change between like cases. Against 24 measured levels of transition metals placed likewise, HSE06 was 0.18 eV off on average (13% of the gap). That passed our check. Against 9 measured levels in insulators, which are less surely assigned, HSE06 gave a value for 7, and was 0.54 eV off on average (8% of the insulator's calculated gap), mostly too low. That missed our marks, but beat predicting no change between like cases. Against 36 measured valence offsets at insulators, HSE06 was 0.73 eV off on average (36% of their size), mostly too low. That missed our marks, but beat predicting no change between like cases. HSE06's isotropic hyperfine couplings were a median of 22% from 9 measured ones. That missed our marks, but beat predicting no change between like cases."], "members": [{"member": "0.3 Å into the 4H-SiC from interface 2, 4H-SiC(11-20) under SiO₂ (at C6, which was bonded to three Si and one O)", "note": "In HSE06 these two charges are never the lowest together. In HSE06 these atoms have left their sites in the clean stack, by up to 2.3 Å: in charge +2, Si248 and O247; in charge −1, Si248 and O199; in charge −2, O199. The energies and levels of such a charge include that rearrangement.", "HSE06": 3.97, "HISS": 4.49, "TASK": 3.91, "r²SCAN": 3.43}, {"member": "2.0 Å into the 4H-SiC from interface 2, 4H-SiC(11-20) under SiO₂ (at C32, which was bonded to four Si)", "note": "In HSE06 these atoms have left their sites in the clean stack, by up to 2.5 Å: in charge +2, Si248 and O214. The energies and levels of such a charge include that rearrangement. A cell of twice the area moves HSE06's energy of charge +2 by +0.29 eV, so the values aren't converged to better than that.", "HSE06": 3.29, "HISS": 3.74, "TASK": 3.09, "r²SCAN": 2.77}], "agreement": {"margin": 0.05, "HISS against HSE06": {"on_each_member's_sign": {"agree": 2, "disagree": 0}, "on_each_pair's_order": {"agree": 1, "disagree": 0}, "mean_difference": 0.485, "mean_absolute_difference_as_percent_of_the_mean_size": 13.4, "mean_absolute_difference_in_changes_between_members_as_percent_of_their_mean_size": 10.3}, "TASK against HSE06": {"on_each_member's_sign": {"agree": 2, "disagree": 0}, "on_each_pair's_order": {"agree": 1, "disagree": 0}, "mean_difference": -0.13, "mean_absolute_difference_as_percent_of_the_mean_size": 3.6, "mean_absolute_difference_in_changes_between_members_as_percent_of_their_mean_size": 20.6}, "r²SCAN against HSE06": {"on_each_member's_sign": {"agree": 2, "disagree": 0}, "on_each_pair's_order": {"agree": 1, "disagree": 0}, "mean_difference": -0.53, "mean_absolute_difference_as_percent_of_the_mean_size": 14.6, "mean_absolute_difference_in_changes_between_members_as_percent_of_their_mean_size": 2.9}}}, {"quantity": "the formation energy of charge +2, in eV, with atoms exchanged with their elements and the Fermi level at the valence edge of 4H-SiC", "methods_and_checks": ["Plane-wave PAW DFT, with waves that fade out about a cutoff of 510 eV and end at 561, the one k-point (¼, ¼, ¼) and 0.01 eV of Gaussian smearing. The meta-GGA r²SCAN and the screened hybrid HSE06 each relaxed all the atoms, at a fixed lattice. Each cell is a periodic stack of 200 to 350 atoms or so, and a charge's images are corrected for in a model of layered dielectrics. Each charge has the lowest form that a search found near that site with the charge kept at the defect. Where a level lies outside the stack's gap, one of its charges is only metastable, and may lie several eV over a form that gives its carrier to the bands. A layer's band edges are calculated apart, in the same functional on a k-mesh, and lined up by the potential at its inner atoms. They are the bulk material's, and lack a thin layer's confinement, though a monolayer's are those of the lone sheet. A crystal's have r²SCAN's shift from spin–orbit coupling, which nothing else has, and a glass's lie in the tails of its bands. Against 10 measured levels of dangling bonds at Si and SiC under SiO₂, HSE06 was 0.58 eV off on average (28% of the gap). That failed our check, as it did no better between like cases than predicting no change. On Si its +1/0 levels were on average 0.31 eV too low (28%), and its 0/−1 levels 0.13 eV too high (12%). On SiC those of a C adatom over a second-layer C, which may not be the measured centre, were 2.01 eV too high (62%). On the hollow site, which was tried afterwards, its +1/0 level was 0.43 eV too low (13%), and its 0/−1 level 0.92 eV too high (28%). Against 46 measured levels of main-group defects in bulk crystals, placed in the middle of such stacks' channels, HSE06 gave a value for 43, and was 0.13 eV off on average (7% of the gap). That missed our marks, but beat predicting no change between like cases. Against 24 measured levels of transition metals placed likewise, HSE06 was 0.18 eV off on average (13% of the gap). That passed our check. Against 9 measured levels in insulators, which are less surely assigned, HSE06 gave a value for 7, and was 0.54 eV off on average (8% of the insulator's calculated gap), mostly too low. That missed our marks, but beat predicting no change between like cases. Against 36 measured valence offsets at insulators, HSE06 was 0.73 eV off on average (36% of their size), mostly too low. That missed our marks, but beat predicting no change between like cases. HSE06's isotropic hyperfine couplings were a median of 22% from 9 measured ones. That missed our marks, but beat predicting no change between like cases."], "members": [{"member": "0.3 Å into the 4H-SiC from interface 2, 4H-SiC(11-20) under SiO₂ (at C6, which was bonded to three Si and one O)", "note": "In HSE06 these atoms have left their sites in the clean stack, by up to 2.3 Å: in charge +2, Si248 and O247; in charge −1, Si248 and O199; in charge −2, O199. The energies and levels of such a charge include that rearrangement.", "HISS": -1.92}, {"member": "2.0 Å into the 4H-SiC from interface 2, 4H-SiC(11-20) under SiO₂ (at C32, which was bonded to four Si)", "note": "In HSE06 these atoms have left their sites in the clean stack, by up to 2.5 Å: in charge +2, Si248 and O214. The energies and levels of such a charge include that rearrangement. A cell of twice the area moves HSE06's energy of charge +2 by +0.29 eV, so the values aren't converged to better than that.", "HSE06": 0.7, "HISS": 0.29, "r²SCAN": 1.39}, {"member": "3.7 Å into the 4H-SiC from interface 2, 4H-SiC(11-20) under SiO₂ (at C38, which was bonded to four Si)", "note": "In HSE06 these atoms have left their sites in the clean stack, by up to 1.7 Å: in charge +4, +3, +2 and +1, Si248. The energies and levels of such a charge include that rearrangement.", "HSE06": 1.22, "HISS": 0.85, "r²SCAN": 2.17}, {"member": "6.8 Å into the 4H-SiC from interface 2, 4H-SiC(11-20) under SiO₂ (at C70, which was bonded to four Si)", "HSE06": 4.03, "HISS": 3.92}]}, {"quantity": "the formation energy of charge +1, in eV, with atoms exchanged with their elements and the Fermi level at the valence edge of 4H-SiC", "methods_and_checks": ["Plane-wave PAW DFT, with waves that fade out about a cutoff of 510 eV and end at 561, the one k-point (¼, ¼, ¼) and 0.01 eV of Gaussian smearing. The meta-GGA r²SCAN and the screened hybrid HSE06 each relaxed all the atoms, at a fixed lattice. Each cell is a periodic stack of 200 to 350 atoms or so, and a charge's images are corrected for in a model of layered dielectrics. Each charge has the lowest form that a search found near that site with the charge kept at the defect. Where a level lies outside the stack's gap, one of its charges is only metastable, and may lie several eV over a form that gives its carrier to the bands. A layer's band edges are calculated apart, in the same functional on a k-mesh, and lined up by the potential at its inner atoms. They are the bulk material's, and lack a thin layer's confinement, though a monolayer's are those of the lone sheet. A crystal's have r²SCAN's shift from spin–orbit coupling, which nothing else has, and a glass's lie in the tails of its bands. Against 10 measured levels of dangling bonds at Si and SiC under SiO₂, HSE06 was 0.58 eV off on average (28% of the gap). That failed our check, as it did no better between like cases than predicting no change. On Si its +1/0 levels were on average 0.31 eV too low (28%), and its 0/−1 levels 0.13 eV too high (12%). On SiC those of a C adatom over a second-layer C, which may not be the measured centre, were 2.01 eV too high (62%). On the hollow site, which was tried afterwards, its +1/0 level was 0.43 eV too low (13%), and its 0/−1 level 0.92 eV too high (28%). Against 46 measured levels of main-group defects in bulk crystals, placed in the middle of such stacks' channels, HSE06 gave a value for 43, and was 0.13 eV off on average (7% of the gap). That missed our marks, but beat predicting no change between like cases. Against 24 measured levels of transition metals placed likewise, HSE06 was 0.18 eV off on average (13% of the gap). That passed our check. Against 9 measured levels in insulators, which are less surely assigned, HSE06 gave a value for 7, and was 0.54 eV off on average (8% of the insulator's calculated gap), mostly too low. That missed our marks, but beat predicting no change between like cases. Against 36 measured valence offsets at insulators, HSE06 was 0.73 eV off on average (36% of their size), mostly too low. That missed our marks, but beat predicting no change between like cases. HSE06's isotropic hyperfine couplings were a median of 22% from 9 measured ones. That missed our marks, but beat predicting no change between like cases."], "members": [{"member": "0.3 Å into the 4H-SiC from interface 2, 4H-SiC(11-20) under SiO₂ (at C6, which was bonded to three Si and one O)", "note": "In HSE06 these atoms have left their sites in the clean stack, by up to 2.3 Å: in charge +2, Si248 and O247; in charge −1, Si248 and O199; in charge −2, O199. The energies and levels of such a charge include that rearrangement.", "HSE06": -0.05}, {"member": "2.0 Å into the 4H-SiC from interface 2, 4H-SiC(11-20) under SiO₂ (at C32, which was bonded to four Si)", "note": "In HSE06 these atoms have left their sites in the clean stack, by up to 2.5 Å: in charge +2, Si248 and O214. The energies and levels of such a charge include that rearrangement. A cell of twice the area moves HSE06's energy of charge +2 by +0.29 eV, so the values aren't converged to better than that.", "HSE06": 2.01, "HISS": 1.96, "r²SCAN": 2.39}, {"member": "3.7 Å into the 4H-SiC from interface 2, 4H-SiC(11-20) under SiO₂ (at C38, which was bonded to four Si)", "note": "In HSE06 these atoms have left their sites in the clean stack, by up to 1.7 Å: in charge +4, +3, +2 and +1, Si248. The energies and levels of such a charge include that rearrangement.", "HSE06": 3.14, "HISS": 3.16, "r²SCAN": 3.58}, {"member": "6.8 Å into the 4H-SiC from interface 2, 4H-SiC(11-20) under SiO₂ (at C70, which was bonded to four Si)", "HSE06": 3.85, "HISS": 3.84, "r²SCAN": 4.2}]}, {"quantity": "the formation energy of charge 0, in eV, with atoms exchanged with their elements", "methods_and_checks": ["Plane-wave PAW DFT, with waves that fade out about a cutoff of 510 eV and end at 561, the one k-point (¼, ¼, ¼) and 0.01 eV of Gaussian smearing. The meta-GGA r²SCAN and the screened hybrid HSE06 each relaxed all the atoms, at a fixed lattice. Each cell is a periodic stack of 200 to 350 atoms or so, and a charge's images are corrected for in a model of layered dielectrics. Each charge has the lowest form that a search found near that site with the charge kept at the defect. Where a level lies outside the stack's gap, one of its charges is only metastable, and may lie several eV over a form that gives its carrier to the bands. A layer's band edges are calculated apart, in the same functional on a k-mesh, and lined up by the potential at its inner atoms. They are the bulk material's, and lack a thin layer's confinement, though a monolayer's are those of the lone sheet. A crystal's have r²SCAN's shift from spin–orbit coupling, which nothing else has, and a glass's lie in the tails of its bands. Against 10 measured levels of dangling bonds at Si and SiC under SiO₂, HSE06 was 0.58 eV off on average (28% of the gap). That failed our check, as it did no better between like cases than predicting no change. On Si its +1/0 levels were on average 0.31 eV too low (28%), and its 0/−1 levels 0.13 eV too high (12%). On SiC those of a C adatom over a second-layer C, which may not be the measured centre, were 2.01 eV too high (62%). On the hollow site, which was tried afterwards, its +1/0 level was 0.43 eV too low (13%), and its 0/−1 level 0.92 eV too high (28%). Against 46 measured levels of main-group defects in bulk crystals, placed in the middle of such stacks' channels, HSE06 gave a value for 43, and was 0.13 eV off on average (7% of the gap). That missed our marks, but beat predicting no change between like cases. Against 24 measured levels of transition metals placed likewise, HSE06 was 0.18 eV off on average (13% of the gap). That passed our check. Against 9 measured levels in insulators, which are less surely assigned, HSE06 gave a value for 7, and was 0.54 eV off on average (8% of the insulator's calculated gap), mostly too low. That missed our marks, but beat predicting no change between like cases. Against 36 measured valence offsets at insulators, HSE06 was 0.73 eV off on average (36% of their size), mostly too low. That missed our marks, but beat predicting no change between like cases. HSE06's isotropic hyperfine couplings were a median of 22% from 9 measured ones. That missed our marks, but beat predicting no change between like cases."], "members": [{"member": "0.3 Å into the 4H-SiC from interface 2, 4H-SiC(11-20) under SiO₂ (at C6, which was bonded to three Si and one O)", "note": "In HSE06 these atoms have left their sites in the clean stack, by up to 2.3 Å: in charge +2, Si248 and O247; in charge −1, Si248 and O199; in charge −2, O199. The energies and levels of such a charge include that rearrangement.", "HSE06": 1.25, "HISS": 1.26, "r²SCAN": 1.28}, {"member": "2.0 Å into the 4H-SiC from interface 2, 4H-SiC(11-20) under SiO₂ (at C32, which was bonded to four Si)", "note": "In HSE06 these atoms have left their sites in the clean stack, by up to 2.5 Å: in charge +2, Si248 and O214. The energies and levels of such a charge include that rearrangement. A cell of twice the area moves HSE06's energy of charge +2 by +0.29 eV, so the values aren't converged to better than that.", "HSE06": 2.59, "HISS": 2.81, "r²SCAN": 2.61}, {"member": "3.7 Å into the 4H-SiC from interface 2, 4H-SiC(11-20) under SiO₂ (at C38, which was bonded to four Si)", "note": "In HSE06 these atoms have left their sites in the clean stack, by up to 1.7 Å: in charge +4, +3, +2 and +1, Si248. The energies and levels of such a charge include that rearrangement.", "HSE06": 3.93, "HISS": 4.08, "r²SCAN": 4.05}, {"member": "6.8 Å into the 4H-SiC from interface 2, 4H-SiC(11-20) under SiO₂ (at C70, which was bonded to four Si)", "HSE06": 4.11, "HISS": 4.26, "r²SCAN": 4.23}], "agreement": {"margin": 0.05, "all methods": {"on_each_member's_sign": {"agree": 4, "disagree": 0}, "on_each_pair's_order": {"agree": 6, "disagree": 0}}, "HISS against HSE06": {"on_each_member's_sign": {"agree": 4, "disagree": 0}, "on_each_pair's_order": {"agree": 6, "disagree": 0}, "mean_difference": 0.132, "mean_absolute_difference_as_percent_of_the_mean_size": 4.5, "mean_absolute_difference_in_changes_between_members_as_percent_of_their_mean_size": 6.4}, "r²SCAN against HSE06": {"on_each_member's_sign": {"agree": 4, "disagree": 0}, "on_each_pair's_order": {"agree": 6, "disagree": 0}, "mean_difference": 0.0725, "mean_absolute_difference_as_percent_of_the_mean_size": 2.4, "mean_absolute_difference_in_changes_between_members_as_percent_of_their_mean_size": 3.9}}}, {"quantity": "the formation energy of charge −1, in eV, with atoms exchanged with their elements and the Fermi level at the valence edge of 4H-SiC", "methods_and_checks": ["Plane-wave PAW DFT, with waves that fade out about a cutoff of 510 eV and end at 561, the one k-point (¼, ¼, ¼) and 0.01 eV of Gaussian smearing. The meta-GGA r²SCAN and the screened hybrid HSE06 each relaxed all the atoms, at a fixed lattice. Each cell is a periodic stack of 200 to 350 atoms or so, and a charge's images are corrected for in a model of layered dielectrics. Each charge has the lowest form that a search found near that site with the charge kept at the defect. Where a level lies outside the stack's gap, one of its charges is only metastable, and may lie several eV over a form that gives its carrier to the bands. A layer's band edges are calculated apart, in the same functional on a k-mesh, and lined up by the potential at its inner atoms. They are the bulk material's, and lack a thin layer's confinement, though a monolayer's are those of the lone sheet. A crystal's have r²SCAN's shift from spin–orbit coupling, which nothing else has, and a glass's lie in the tails of its bands. Against 10 measured levels of dangling bonds at Si and SiC under SiO₂, HSE06 was 0.58 eV off on average (28% of the gap). That failed our check, as it did no better between like cases than predicting no change. On Si its +1/0 levels were on average 0.31 eV too low (28%), and its 0/−1 levels 0.13 eV too high (12%). On SiC those of a C adatom over a second-layer C, which may not be the measured centre, were 2.01 eV too high (62%). On the hollow site, which was tried afterwards, its +1/0 level was 0.43 eV too low (13%), and its 0/−1 level 0.92 eV too high (28%). Against 46 measured levels of main-group defects in bulk crystals, placed in the middle of such stacks' channels, HSE06 gave a value for 43, and was 0.13 eV off on average (7% of the gap). That missed our marks, but beat predicting no change between like cases. Against 24 measured levels of transition metals placed likewise, HSE06 was 0.18 eV off on average (13% of the gap). That passed our check. Against 9 measured levels in insulators, which are less surely assigned, HSE06 gave a value for 7, and was 0.54 eV off on average (8% of the insulator's calculated gap), mostly too low. That missed our marks, but beat predicting no change between like cases. Against 36 measured valence offsets at insulators, HSE06 was 0.73 eV off on average (36% of their size), mostly too low. That missed our marks, but beat predicting no change between like cases. HSE06's isotropic hyperfine couplings were a median of 22% from 9 measured ones. That missed our marks, but beat predicting no change between like cases."], "members": [{"member": "0.3 Å into the 4H-SiC from interface 2, 4H-SiC(11-20) under SiO₂ (at C6, which was bonded to three Si and one O)", "note": "In HSE06 these atoms have left their sites in the clean stack, by up to 2.3 Å: in charge +2, Si248 and O247; in charge −1, Si248 and O199; in charge −2, O199. The energies and levels of such a charge include that rearrangement.", "HSE06": 5.22, "HISS": 5.75, "r²SCAN": 4.71}, {"member": "2.0 Å into the 4H-SiC from interface 2, 4H-SiC(11-20) under SiO₂ (at C32, which was bonded to four Si)", "note": "In HSE06 these atoms have left their sites in the clean stack, by up to 2.5 Å: in charge +2, Si248 and O214. The energies and levels of such a charge include that rearrangement. A cell of twice the area moves HSE06's energy of charge +2 by +0.29 eV, so the values aren't converged to better than that.", "HSE06": 5.87, "HISS": 6.55, "r²SCAN": 5.38}], "agreement": {"margin": 0.05, "all methods": {"on_each_member's_sign": {"agree": 2, "disagree": 0}, "on_each_pair's_order": {"agree": 1, "disagree": 0}}, "HISS against HSE06": {"on_each_member's_sign": {"agree": 2, "disagree": 0}, "on_each_pair's_order": {"agree": 1, "disagree": 0}, "mean_difference": 0.605, "mean_absolute_difference_as_percent_of_the_mean_size": 10.9, "mean_absolute_difference_in_changes_between_members_as_percent_of_their_mean_size": 23.1}, "r²SCAN against HSE06": {"on_each_member's_sign": {"agree": 2, "disagree": 0}, "on_each_pair's_order": {"agree": 1, "disagree": 0}, "mean_difference": -0.5, "mean_absolute_difference_as_percent_of_the_mean_size": 9.0, "mean_absolute_difference_in_changes_between_members_as_percent_of_their_mean_size": 3.1}}}, {"quantity": "the level +2/0, in eV over the valence edge of 4H-SiC", "methods_and_checks": ["Plane-wave PAW DFT, with waves that fade out about a cutoff of 510 eV and end at 561, the one k-point (¼, ¼, ¼) and 0.01 eV of Gaussian smearing. The meta-GGA r²SCAN and the screened hybrid HSE06 each relaxed all the atoms, at a fixed lattice. Each cell is a periodic stack of 200 to 350 atoms or so, and a charge's images are corrected for in a model of layered dielectrics. Each charge has the lowest form that a search found near that site with the charge kept at the defect. Where a level lies outside the stack's gap, one of its charges is only metastable, and may lie several eV over a form that gives its carrier to the bands. A layer's band edges are calculated apart, in the same functional on a k-mesh, and lined up by the potential at its inner atoms. They are the bulk material's, and lack a thin layer's confinement, though a monolayer's are those of the lone sheet. A crystal's have r²SCAN's shift from spin–orbit coupling, which nothing else has, and a glass's lie in the tails of its bands. Against 10 measured levels of dangling bonds at Si and SiC under SiO₂, HSE06 was 0.58 eV off on average (28% of the gap). That failed our check, as it did no better between like cases than predicting no change. On Si its +1/0 levels were on average 0.31 eV too low (28%), and its 0/−1 levels 0.13 eV too high (12%). On SiC those of a C adatom over a second-layer C, which may not be the measured centre, were 2.01 eV too high (62%). On the hollow site, which was tried afterwards, its +1/0 level was 0.43 eV too low (13%), and its 0/−1 level 0.92 eV too high (28%). Against 46 measured levels of main-group defects in bulk crystals, placed in the middle of such stacks' channels, HSE06 gave a value for 43, and was 0.13 eV off on average (7% of the gap). That missed our marks, but beat predicting no change between like cases. Against 24 measured levels of transition metals placed likewise, HSE06 was 0.18 eV off on average (13% of the gap). That passed our check. Against 9 measured levels in insulators, which are less surely assigned, HSE06 gave a value for 7, and was 0.54 eV off on average (8% of the insulator's calculated gap), mostly too low. That missed our marks, but beat predicting no change between like cases. Against 36 measured valence offsets at insulators, HSE06 was 0.73 eV off on average (36% of their size), mostly too low. That missed our marks, but beat predicting no change between like cases. HSE06's isotropic hyperfine couplings were a median of 22% from 9 measured ones. That missed our marks, but beat predicting no change between like cases."], "members": [{"member": "2.0 Å into the 4H-SiC from interface 2, 4H-SiC(11-20) under SiO₂ (at C32, which was bonded to four Si)", "note": "In HSE06 these atoms have left their sites in the clean stack, by up to 2.5 Å: in charge +2, Si248 and O214. The energies and levels of such a charge include that rearrangement. A cell of twice the area moves HSE06's energy of charge +2 by +0.29 eV, so the values aren't converged to better than that.", "HSE06": 0.94, "HISS": 1.26, "TASK": 0.41, "r²SCAN": 0.61}, {"member": "3.7 Å into the 4H-SiC from interface 2, 4H-SiC(11-20) under SiO₂ (at C38, which was bonded to four Si)", "note": "In HSE06 these atoms have left their sites in the clean stack, by up to 1.7 Å: in charge +4, +3, +2 and +1, Si248. The energies and levels of such a charge include that rearrangement.", "HSE06": 1.35, "HISS": 1.61, "TASK": 1.14, "r²SCAN": 0.94}], "agreement": {"margin": 0.05, "HISS against HSE06": {"on_each_member's_sign": {"agree": 2, "disagree": 0}, "on_each_pair's_order": {"agree": 1, "disagree": 0}, "mean_difference": 0.29, "mean_absolute_difference_as_percent_of_the_mean_size": 25.3, "mean_absolute_difference_in_changes_between_members_as_percent_of_their_mean_size": 14.6}, "TASK against HSE06": {"on_each_member's_sign": {"agree": 2, "disagree": 0}, "on_each_pair's_order": {"agree": 1, "disagree": 0}, "mean_difference": -0.37, "mean_absolute_difference_as_percent_of_the_mean_size": 32.3, "mean_absolute_difference_in_changes_between_members_as_percent_of_their_mean_size": 78.0}, "r²SCAN against HSE06": {"on_each_member's_sign": {"agree": 2, "disagree": 0}, "on_each_pair's_order": {"agree": 1, "disagree": 0}, "mean_difference": -0.37, "mean_absolute_difference_as_percent_of_the_mean_size": 32.3, "mean_absolute_difference_in_changes_between_members_as_percent_of_their_mean_size": 19.5}}}]}